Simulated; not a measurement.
{"formula": "Ag2HgI4", "space_group": "P-42m", "property": "point defect", "of": {"defect": "Li on Hg's site"}, "method": {"name": "r²SCAN+rVV10 supercell at one k-point, searched from several starting structures in PBEsol, corrected for its size, and set against HSE06's band edges", "program": "VASP 6.6.1, with our DFT code for the band edges and the permittivity, and pydefect 0.10.1 for the correction", "known_error": "Twenty-four acceptors' levels were 0.26 eV from measured ones on average, and mostly too deep, and localised holes were up to 0.8 eV too deep; formation energies were 0.5 eV off for Schottky and Frenkel pairs, nearly all in halides, and a like calculation of neutral oxygen vacancies was 0.8 eV off."}, "notes": ["Charges from +1 to −1 were calculated, in a supercell of 56 atoms whose images lie 12.7 Å apart. There, at one mean-value k-point, away from Γ, VASP relaxed eight defect structures with PBEsol, and then, with r²SCAN+rVV10, the best at each charge that the defect held. A relaxation stops, often at its first step in the second functional, once it is predicted to gain under 4 meV more in the first or 8 meV in the second, and that gain is counted. One that runs out of steps may have up to 50 meV left. The size correction (after Kumagai and Oba) uses a static permittivity of 8.7 to 9.2 by axis.", "Only the nearest neighbours are listed, so longer bonds may be left out.", "The remaining notes are on the crystal's structure and ground state.", "r²SCAN+rVV10 puts Cu's and Ag's filled d levels too high, so such a compound's gap is typically 1 to 2 eV too narrow, and can close.", "With spin–orbit coupling a gap in r²SCAN+rVV10 is usually too narrow, so it needn't be nearer the real one than the gap without."], "caution": "Some of these results are doubtful; see the notes after them.", "structure": {"cell": {"a": 6.369, "c": 6.322}, "sites": [["Ag", "2e", 0.5, 0, 0], ["Hg", "1b", 0.5, 0.5, 0.5], ["I", "4n", 0.2319, 0.2319, 0.2668]], "relaxed_in": "r²SCAN+rVV10", "starting_structure": "a calculated one from the Materials Project"}, "values": {"host_band_gap_eV": 2.03, "stable_charges": [0, -1], "further_charges_may_be_stable": true, "transition_levels": [{"charges": "0/-1", "above_valence_band_eV": 0.05, "below_conduction_band_eV": 1.98}], "formation_energy_with_fermi_level_at_valence_band_top_eV": {"0": 1.33, "-1": 1.38}, "formation_energy_with_fermi_level_in_mid_gap_eV": 0.36, "growth_for_these_energies": {"chemical_potentials_from_elements_at_0_K_eV": {"Li": -2.33, "Hg": -0.18}, "in_equilibrium_with": ["the phases into which the crystal would decompose, in its place", "solid HgI₂ from the Materials Project", "solid HgI from the Materials Project", "solid LiI from the Materials Project"]}, "unpaired_electrons": {"0": 1, "-1": 0}}, "ground_state": {"method": "r²SCAN+rVV10", "program": "our DFT code", "energy_above_hull_meV_per_atom": 9, "magnetic_order": "none"}, "notes_on_the_results": {"notes": ["Aligned by the mean electrostatic potential, HSE06's valence-band top lies 0.41 eV below r²SCAN+rVV10's, and its conduction-band bottom 0.28 eV above r²SCAN+rVV10's, whose gap is 1.34 eV with the supercell's settings. These values leave out spin–orbit coupling, which narrows the ground state's gap by 0.22 eV. Unless it is said below, a deep level stays put while those edges move, so its depth changes by that edge's shift.", "At the level (0/−1) the hole is localised on a pair of I that were 4.37 Å apart, though it is at the point of spreading. Its energy is taken from the orbital that it empties, in the distorted cell with that orbital filled, since r²SCAN would spread it out, and moves with the valence-band top from r²SCAN to HSE06. In our tests holes that spread this far over their neighbours came out 0.2 to 0.3 eV too deep in a cell of the usual size. So this acceptor may really be shallow. It isn't known whether the defect can turn positive, since no starting structure put a second hole into the first one's distortion.", "At a charge of −1, it has 4 I at 2.76 Å, where Hg had 4 I at 2.83 Å. At a charge of 0 the defect has the localised hole. It is shared by two I, which close from 4.37 to 3.57 Å and hold 28% and 25% of its orbital.", "By these energies the crystal can't form from I₂ at 1000 K and 1 bar (−1.06 eV for I), so, of the growths that its competing phases allow, the one that needs the least of that gas is taken, whether or not it is the best. These energies put the crystal 9 meV per atom above its competing phases of other formulas, which is within the functional's error, so it is taken as level with them, which narrows the chemical potentials' range or fixes them.", "These further numbers aren't settled. The distortion that traps the hole costs 0.71 eV, so that its light would peak at 1.27 eV.", "With the Fermi level less than 0.65 eV below the conduction-band bottom its energy is below zero, so it would form until it had pushed the Fermi level back.", "Another form of this crystal is 4 meV per atom lower, so this one may be unstable to a distortion that this supercell can't hold."]}, "run_times": {"this_property": ["Our DFT code, r²SCAN single point, 2 runs (7 atoms): 8 s (36 k-points) and 16 s (150 k-points) on 4 vCPUs (AMD EPYC).", "Our DFT code, r²SCAN single point with band energies, 2 runs (7 atoms, 36 k-points): 8 s (bands at 3 k-points) and 19 s (bands at 46 k-points) on 4 vCPUs (AMD EPYC).", "Our DFT code, HSE06 single point with band energies (7 atoms, 54 k-points, bands at 2 k-points): 78 s on 16 vCPUs (Intel Xeon).", "Our DFT code, r²SCAN single point with band energies (7 atoms, 5×5×5 k-mesh, bands at 4 k-points): 14 s on 4 vCPUs (Intel Xeon).", "Our DFT code, r²SCAN DFPT Γ-point phonons, permittivity and Born charges with their ground state (7 atoms, 5×5×5 k-mesh, further k-points of its own for the field's response): 60 s on 16 vCPUs (Intel Xeon).", "pydefect, finite-size charge corrections, 10 runs: 2 to 3 s each on 4 vCPUs, summing to 22 s.", "Its runs, timed or not, include those on the perfect crystal, and any on an element, but not those behind its hull of competing phases."]}}